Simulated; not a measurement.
{"material": "amorphous Si₀.₆Ca₀.₄O₁.₁₆N₀.₂₉ on SiGe", "family": "amorphous insulators on silicon, germanium and other cubic channels", "design": {"channel": "SiGe", "host": "Si", "guest": "Ca", "share": 0.4, "nitrogen": 0.2}, "what": "one cell of amorphous Si₀.₆Ca₀.₄O₁.₁₆N₀.₂₉", "formula": "Ca19N14O56Si29", "method": "Quenched from the melt with the learned potential PET-MAD, which also gave the vibrations, and relaxed with its cell in r²SCAN (our DFT code). The gap with vibrations is from one snapshot, so its difference from the gap at rest is noisy. A gap is at Γ. It passes over one filled level for every 20 anions, and up to as many empty ones that are spread over fewer than ten atoms. The optical permittivity is from r²SCAN in VASP.", "check_against_measurements": {"summary": "This method failed its check, against internal photoemission from one group on 12 channels and photoemission from seven groups on silicon. Between channels, a change in the insulator's conduction edge over the channel's valence edge was 0.68 eV off (root mean square), where 0.5 was allowed and predicting no change gives 0.70. A change of insulator was 0.69 eV off for electrons, against 0.64, and 0.87 for holes, against 0.92. Without silica, both were about twice as far off as predicting no change. Against internal photoemission, the conduction edges of insulators other than silica lay 0.5 eV too low on silicon, on average, and 0.5 eV too high on germanium. Barriers for holes were 0.7 eV too high on average, and Al₂O₃'s and HfO₂'s on silicon 0.9 to 2.3 eV too high. Nine of the alloy channels weren't compared, SiGe among them. The channel's gap, which the barrier for electrons subtracts, is unchecked, as are the density, the permittivity and the bonds.", "properties": {}}, "caveats": ["By our own rule, a cell is partly crystallised if its cations' strongest Bragg peak is over half a perfect crystal's. Glassy ones have 0.15 to 0.4 of it, and some lie between.", "The hybrid's gaps of these glasses can miss those of real films by about 2 eV either way. Silica's is 9.9 eV against a measured 8.9 (Afanas'ev and Stesmans, 2000)."], "quench_ps": 13.8, "partly_crystallised": false, "density_g_cm3": 2.553, "optical_permittivity_zz": 2.686, "gap_ev": {"r2scan": 3.398, "hse06": 4.284, "dielectric_dependent_pbe0": 6.049, "dielectric_dependent_pbe0_with_vibrations": 5.885}, "cations": {"Ca": {"anions_around": 5.579, "median_bond_angstrom": 2.419}, "Si": {"anions_around": 3.966, "median_bond_angstrom": 1.649}}, "largest_force_left_ev_angstrom": 0.055, "structure_from_learned_potential": {"lattice_angstrom": [[12.05, 0.0, 0.0], [0.0, 12.05, 0.0], [0.0, 0.0, 12.05]], "sites_fractional": [["O", 0.2252, 0.8893, 0.2042], ["O", 0.8057, 0.5232, 0.3373], ["O", 0.8092, 0.226, 0.5344], ["O", 0.0719, 0.7716, 0.3103], ["Si", 0.5334, 0.1106, 0.6783], ["Si", 0.1238, 0.1648, 0.5221], ["Ca", 0.2068, 0.141, 0.7904], ["Si", 0.5332, 0.2839, 0.0879], ["O", 0.6112, 0.0652, 0.1736], ["Si", 0.3626, 0.489, 0.6331], ["O", 0.1082, 0.3108, 0.0886], ["Si", 0.9596, 0.0208, 0.8443], ["Si", 0.4989, 0.9881, 0.4588], ["N", 0.0761, 0.7763, 0.0863], ["Ca", 0.8948, 0.697, 0.4587], ["Si", 0.0388, 0.8153, 0.9523], ["Ca", 0.1432, 0.4245, 0.4837], ["O", 0.8322, 0.548, 0.9587], ["O", 0.1727, 0.6064, 0.2057], ["Ca", 0.6898, 0.8926, 0.8017], ["O", 0.7013, 0.7222, 0.8892], ["Ca", 0.7857, 0.0522, 0.6111], ["O", 0.7934, 0.5751, 0.7468], ["Ca", 0.3747, 0.5429, 0.1757], ["O", 0.7678, 0.0922, 0.0432], ["O", 0.5691, 0.2187, 0.5941], ["Ca", 0.1409, 0.6471, 0.7114], ["Si", 0.7746, 0.199, 0.1359], ["O", 0.2389, 0.6584, 0.4045], ["O", 0.5692, 0.3715, 0.4428], ["O", 0.6491, 0.0864, 0.7461], ["O", 0.3905, 0.9109, 0.4353], ["O", 0.7107, 0.88, 0.6215], ["Ca", 0.0499, 0.1019, 0.0441], ["O", 0.2651, 0.9698, 0.8011], ["O", 0.0265, 0.2429, 0.5841], ["N", 0.5384, 0.3172, 0.8009], ["O", 0.0593, 0.083, 0.4324], ["O", 0.896, 0.2552, 0.0939], ["Si", 0.4387, 0.243, 0.8597], ["Si", 0.2719, 0.0202, 0.1682], ["Si", 0.5425, 0.3482, 0.573], ["Si", 0.3716, 0.7062, 0.998], ["Si", 0.7322, 0.5958, 0.867], ["N", 0.4914, 0.0117, 0.5955], ["O", 0.4483, 0.6251, 0.3323], ["O", 0.2669, 0.7785, 0.699], ["O", 0.8288, 0.8805, 0.4402], ["Si", 0.0827, 0.0864, 0.299], ["N", 0.5077, 0.1051, 0.3753], ["Si", 0.9297, 0.4734, 0.3454], ["Ca", 0.6151, 0.5614, 0.4303], ["Si", 0.6749, 0.9932, 0.0783], ["N", 0.235, 0.0756, 0.0476], ["O", 0.6068, 0.4477, 0.6419], ["O", 0.0279, 0.2038, 0.2575], ["O", 0.2303, 0.4979, 0.6365], ["O", 0.97, 0.6143, 0.6153], ["Si", 0.5463, 0.5144, 0.0022], ["Ca", 0.3906, 0.8219, 0.2794], ["O", 0.6129, 0.9116, 0.4242], ["Si", 0.9104, 0.5294, 0.6983], ["O", 0.8592, 0.9963, 0.7658], ["Si", 0.5504, 0.4486, 0.7712], ["O", 0.632, 0.5744, 0.0898], ["O", 0.9949, 0.5275, 0.8102], ["N", 0.4085, 0.9965, 0.1821], ["O", 0.4066, 0.575, 0.5347], ["O", 0.7298, 0.8877, 0.139], ["Si", 0.9113, 0.3075, 0.553], ["O", 0.6067, 0.9502, 0.9719], ["N", 0.4924, 0.195, 0.9835], ["N", 0.4747, 0.4124, 0.0689], ["Si", 0.0043, 0.3006, 0.1669], ["Ca", 0.7735, 0.4653, 0.1343], ["O", 0.4226, 0.7292, 0.121], ["O", 0.434, 0.1316, 0.7728], ["Ca", 0.3077, 0.9428, 0.6045], ["O", 0.896, 0.405, 0.6477], ["O", 0.0472, 0.5622, 0.0237], ["N", 0.0301, 0.5636, 0.3796], ["O", 0.2542, 0.6324, 0.0178], ["O", 0.9524, 0.4132, 0.2238], ["Ca", 0.4081, 0.0035, 0.962], ["Ca", 0.6719, 0.2043, 0.8925], ["Si", 0.0926, 0.8609, 0.2049], ["Ca", 0.3762, 0.2663, 0.3959], ["Ca", 0.6711, 0.2193, 0.3952], ["Ca", 0.8288, 0.9684, 0.2771], ["O", 0.4557, 0.6065, 0.9609], ["O", 0.7056, 0.7087, 0.4773], ["N", 0.0219, 0.9805, 0.2247], ["Si", 0.1252, 0.6471, 0.328], ["Ca", 0.614, 0.7594, 0.0537], ["O", 0.3099, 0.457, 0.3661], ["N", 0.6758, 0.2943, 0.1062], ["Si", 0.9579, 0.5878, 0.9268], ["N", 0.3647, 0.812, 0.9144], ["N", 0.6251, 0.5051, 0.8781], ["O", 0.7907, 0.1572, 0.2619], ["O", 0.9509, 0.7197, 0.9073], ["O", 0.0212, 0.1357, 0.8482], ["Ca", 0.2855, 0.2616, 0.0531], ["Si", 0.2653, 0.8381, 0.8209], ["O", 0.2169, 0.0932, 0.2758], ["O", 0.1414, 0.7866, 0.866], ["O", 0.4658, 0.2286, 0.2014], ["Si", 0.1367, 0.6474, 0.0813], ["O", 0.4317, 0.5149, 0.745], ["O", 0.202, 0.2532, 0.459], ["Si", 0.708, 0.8422, 0.4941], ["Si", 0.3515, 0.5769, 0.4111], ["Si", 0.4925, 0.0912, 0.236], ["O", 0.3094, 0.2772, 0.8707], ["O", 0.4059, 0.3657, 0.5863], ["O", 0.1862, 0.0916, 0.6118], ["O", 0.9446, 0.3746, 0.4385], ["N", 0.9883, 0.9413, 0.9482]]}, "structure_after_r2scan": {"lattice_angstrom": [[11.856, 0.04, 0.017], [0.04, 12.013, 0.012], [0.017, 0.012, 12.184]], "sites_fractional": [["O", 0.2249, 0.888, 0.2057], ["O", 0.7936, 0.5089, 0.3269], ["O", 0.8167, 0.2209, 0.5424], ["O", 0.0684, 0.7739, 0.314], ["Si", 0.5424, 0.1092, 0.6751], ["Si", 0.1303, 0.1674, 0.5176], ["Ca", 0.1955, 0.145, 0.784], ["Si", 0.5307, 0.2829, 0.0826], ["O", 0.6169, 0.0636, 0.1683], ["Si", 0.3612, 0.4888, 0.6314], ["O", 0.1101, 0.3125, 0.087], ["Si", 0.9556, 0.0109, 0.8447], ["Si", 0.497, 0.9891, 0.4558], ["N", 0.0693, 0.7761, 0.0923], ["Ca", 0.9134, 0.7187, 0.474], ["Si", 0.0315, 0.8155, 0.9594], ["Ca", 0.1419, 0.424, 0.4838], ["O", 0.829, 0.5436, 0.9581], ["O", 0.1678, 0.6046, 0.2095], ["Ca", 0.6897, 0.8873, 0.7971], ["O", 0.6974, 0.72, 0.8896], ["Ca", 0.7973, 0.0379, 0.6044], ["O", 0.7928, 0.5751, 0.7489], ["Ca", 0.3764, 0.5446, 0.1784], ["O", 0.7759, 0.0922, 0.0426], ["O", 0.574, 0.2189, 0.5919], ["Ca", 0.1452, 0.6442, 0.7218], ["Si", 0.7741, 0.2009, 0.133], ["O", 0.2353, 0.6582, 0.4054], ["O", 0.5739, 0.3726, 0.4446], ["O", 0.6608, 0.0844, 0.7414], ["O", 0.3801, 0.9217, 0.4355], ["O", 0.7016, 0.8688, 0.6192], ["Ca", 0.0433, 0.1019, 0.0453], ["O", 0.2581, 0.9743, 0.8043], ["O", 0.038, 0.2528, 0.582], ["N", 0.537, 0.3143, 0.7955], ["O", 0.0583, 0.0887, 0.4319], ["O", 0.8961, 0.2618, 0.0954], ["Si", 0.4383, 0.2376, 0.8543], ["Si", 0.2716, 0.0197, 0.1696], ["Si", 0.5458, 0.3493, 0.5737], ["Si", 0.368, 0.7094, 0.0026], ["Si", 0.7293, 0.5933, 0.8674], ["N", 0.4991, 0.0122, 0.591], ["O", 0.4504, 0.6285, 0.3349], ["O", 0.2649, 0.7814, 0.7069], ["O", 0.8223, 0.9021, 0.448], ["Si", 0.0817, 0.0883, 0.2993], ["N", 0.5166, 0.1039, 0.3713], ["Si", 0.9236, 0.474, 0.3458], ["Ca", 0.6256, 0.5616, 0.4208], ["Si", 0.6817, 0.9917, 0.0735], ["N", 0.2323, 0.075, 0.0506], ["O", 0.609, 0.4483, 0.6434], ["O", 0.0288, 0.2067, 0.2567], ["O", 0.2267, 0.496, 0.6357], ["O", 0.9749, 0.6187, 0.6239], ["Si", 0.5424, 0.5134, 0.0009], ["Ca", 0.3943, 0.8248, 0.2839], ["O", 0.6, 0.8953, 0.4188], ["Si", 0.9129, 0.5308, 0.7022], ["O", 0.874, 0.9692, 0.7533], ["Si", 0.5491, 0.4467, 0.7702], ["O", 0.6293, 0.5716, 0.0882], ["O", 0.9968, 0.5261, 0.8145], ["N", 0.4108, 0.9962, 0.1825], ["O", 0.4037, 0.5773, 0.5357], ["O", 0.7349, 0.885, 0.1353], ["Si", 0.9148, 0.3092, 0.5559], ["O", 0.6123, 0.951, 0.9681], ["N", 0.4905, 0.194, 0.9794], ["N", 0.4687, 0.4111, 0.0657], ["Si", 0.0068, 0.3042, 0.1675], ["Ca", 0.7738, 0.4621, 0.1331], ["O", 0.4206, 0.7305, 0.1242], ["O", 0.4418, 0.1253, 0.7703], ["Ca", 0.3131, 0.9436, 0.6105], ["O", 0.8991, 0.4069, 0.6498], ["O", 0.0437, 0.5598, 0.0287], ["N", 0.0206, 0.5683, 0.3837], ["O", 0.2499, 0.6349, 0.0223], ["O", 0.9599, 0.4174, 0.2266], ["Ca", 0.4047, 0.0047, 0.9642], ["Ca", 0.6739, 0.2037, 0.8904], ["Si", 0.09, 0.862, 0.2078], ["Ca", 0.3836, 0.2699, 0.3893], ["Ca", 0.6805, 0.2207, 0.4022], ["Ca", 0.822, 0.9731, 0.2767], ["O", 0.4523, 0.6093, 0.9626], ["O", 0.7236, 0.7096, 0.4647], ["N", 0.0187, 0.9826, 0.2278], ["Si", 0.1202, 0.6472, 0.3299], ["Ca", 0.6132, 0.7589, 0.0528], ["O", 0.3122, 0.4589, 0.3657], ["N", 0.6748, 0.2939, 0.0957], ["Si", 0.9564, 0.585, 0.9299], ["N", 0.3609, 0.8159, 0.9198], ["N", 0.6212, 0.5026, 0.8779], ["O", 0.7892, 0.163, 0.2592], ["O", 0.9468, 0.7174, 0.9134], ["O", 0.0106, 0.1299, 0.8459], ["Ca", 0.2857, 0.2621, 0.0468], ["Si", 0.2605, 0.8424, 0.8268], ["O", 0.2177, 0.0918, 0.2769], ["O", 0.1356, 0.7916, 0.8722], ["O", 0.4682, 0.227, 0.1978], ["Si", 0.1313, 0.6469, 0.0869], ["O", 0.4285, 0.5137, 0.7439], ["O", 0.2095, 0.2541, 0.4537], ["Si", 0.7037, 0.8407, 0.4911], ["Si", 0.352, 0.5789, 0.412], ["Si", 0.4978, 0.0905, 0.2335], ["O", 0.3064, 0.2706, 0.8638], ["O", 0.4068, 0.3666, 0.5842], ["O", 0.1902, 0.0923, 0.6075], ["O", 0.938, 0.3762, 0.4401], ["N", 0.9759, 0.9407, 0.9569]]}, "run_times": ["r²SCAN and HSE06 on the channel's crystal in our DFT code (8 atoms): 40 s on 16 vCPUs (AMD EPYC).", "melt, quench and vibrations of the glass with PET-MAD, 6 runs (118 atoms): 1,782 to 1,885 s each on 4 vCPUs (AMD EPYC).", "r²SCAN relaxation of the glass in our DFT code, 6 runs (118 atoms): 143 to 249 s each on 16 vCPUs (AMD EPYC, Intel Xeon).", "levels of the glass in our DFT code, once with HSE06 and twice with dielectric-dependent PBE0, 6 runs (118 atoms): 214 to 504 s each on 16 vCPUs (AMD EPYC, Intel Xeon).", "melt and quench of the insulator on the channel with PET-MAD, 10 runs (238 atoms): 566 to 3,839 s each on 16 vCPUs (AMD EPYC, Intel Xeon).", "r²SCAN relaxation of the stack in our DFT code, 10 runs (238 atoms): 177 to 350 s each on 16 vCPUs (AMD EPYC, Intel Xeon)."]}